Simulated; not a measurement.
{"formula": "Ag7ScF12", "space_group": "R-3", "property": "electric field gradients and quadrupole couplings", "method": {"name": "r²SCAN", "program": "dft", "known_error": "In our tests on 74 crystals, none a known magnet or with a U, 83 quadrupole couplings lay typically 10% from the measured ones, but small ones can be far off, and in four salts with nearly degenerate d orbitals Fe's Mössbauer splittings were mostly 1.6 to 3 times too large."}, "notes": ["The gradients are for atoms at rest. Vzz is the tensor's principal value of largest size. A coupling is the size of eQVzz/h, for the isotope's tabulated quadrupole moment Q (Stone, IAEA, INDC(NDS)-0833, 2021). A site's number counts its element's sites in the structure's order.", "The gradients are those of the magnetic state, whose order, uneven filling of the orbitals or slight distortion can give a site a gradient or an asymmetry that the structure's symmetry forbids. Where it makes a site's atoms differ, the largest is given. An NQR line leaves out the hyperfine field of that order, which would split it.", "The remaining notes are on the crystal's structure and ground state.", "Without a U, r²SCAN can turn an insulating oxide or halide with moments into a metal.", "r²SCAN can give a metal moments that are too large, or that the real one lacks, and can choose the wrong order."], "caution": "Some of these results are doubtful; see the notes after them.", "structure": {"cell": {"a": 10.234, "c": 9.767}, "sites": [["Ag", "3a", 0, 0, 0], ["Ag", "18f", 0.0595, 0.4361, 0.8291], ["Sc", "3b", 0, 0, 0.5], ["F", "18f", 0.0348, 0.1811, 0.388], ["F", "18f", 0.1412, 0.6837, 0.774]], "relaxed_in": "r²SCAN", "starting_structure": "a calculated one from the Alexandria database"}, "values": {"sites": {"Ag1": {"Vzz_1e21_V_per_m2": 3.91, "asymmetry": 0.0}, "Ag2": {"Vzz_1e21_V_per_m2": -3.03, "asymmetry": 0.69}, "Sc": {"Vzz_1e21_V_per_m2": 1.78, "asymmetry": 0.0, "Vzz_axis": "along c", "isotope": "45Sc", "quadrupole_coupling_size_MHz": 9.46, "highest_NQR_line_MHz": 2.03}, "F1": {"Vzz_1e21_V_per_m2": 2.57, "asymmetry": 0.99}, "F2": {"Vzz_1e21_V_per_m2": 7.54, "asymmetry": 0.88}}}, "ground_state": {"method": "r²SCAN", "program": "dft", "energy_above_hull_meV_per_atom": 28, "magnetic_order": "ferromagnetic", "kind_of_order_is_decided_in_this_method": false}, "notes_on_the_results": {"notes": ["At Ag1, Ag2, F1 and F2, a coarser mesh of k-points may change the gradient by up to a quarter, or by 0.04 × 10²¹ V/m² where it is small.", "Where the asymmetry is near 1, Vzz's sign and axis say little.", "The remaining notes are on the crystal's structure and ground state.", "The crystal's relaxation moved far from the starting structure.", "The magnetic order is undecided, since the lowest states are too close to rank with confidence.", "The Ag ions lie on a symmetry axis and, by a rough count from the net moment, may have their d level partly filled, and no run started from a Jahn–Teller distortion that alternates from ion to ion. So r²SCAN could have missed a gap that needs such a distortion, or an order of the orbitals or charges.", "The ground state's Fermi level lies about 0.3 eV below a gap of about 1.5 eV, with 2 holes between them for every 20 atoms."]}, "run_times": {"this_property": ["r²SCAN single point with electric field gradients, 2 runs (20 atoms, spin-polarised): 38 s (320 k-points) and 87 s (800 k-points) on 16 vCPUs (AMD EPYC)."]}}